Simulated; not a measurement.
{"formula": "CaSe", "space_group": "Fm-3m", "property": "point defect", "of": {"defect": "Y on Ca's site"}, "method": {"name": "r²SCAN+rVV10 supercell at one k-point, searched from several starting structures in PBEsol, corrected for its size, and set against HSE06's band edges", "program": "VASP 6.6.1, with our DFT code for the band edges and the permittivity, and pydefect 0.10.1 for the correction"}, "notes": ["Charges from +1 to −3 were calculated, in a supercell of 54 atoms whose images lie 12.5 Å apart. There, at one mean-value k-point, away from Γ, VASP relaxed 16 defect structures with PBEsol, and then, with r²SCAN+rVV10, the best at each charge that the defect held. A relaxation stops, often at its first step in the second functional, once it is predicted to gain under 4 meV more in the first or 8 meV in the second, and that gain is counted. One that runs out of steps may have up to 50 meV left. The size correction (after Kumagai and Oba) uses a static permittivity of 10.8.", "The remaining notes are on the crystal's structure and ground state.", "The gap in r²SCAN+rVV10 is typically 20 to 30% too narrow, by our tests."], "caution": "Some of these results are doubtful; see the notes after them.", "structure": {"cell": {"a": 5.908}, "sites": [["Ca", "4a", 0, 0, 0], ["Se", "4b", 0.5, 0.5, 0.5]], "relaxed_in": "r²SCAN+rVV10", "starting_structure": "a measured one from the Crystallography Open Database"}, "values": {"host_band_gap_eV": 2.97, "stable_charges": [1, 0], "transition_levels": [{"charges": "+1/0", "above_valence_band_eV": 2.92, "below_conduction_band_eV": 0.05, "kind": "shallow donor"}], "formation_energy_with_fermi_level_at_valence_band_top_eV": {"+1": -2.5, "0": 0.42}, "formation_energy_with_fermi_level_in_mid_gap_eV": -1.01, "growth_for_these_energies": {"favours_the_defect": "most", "chemical_potentials_from_elements_at_0_K_eV": {"Y": 0.0, "Ca": -0.58}, "in_equilibrium_with": ["solid CaY₂Se₃ from OQMD"]}}, "ground_state": {"method": "r²SCAN+rVV10", "program": "our DFT code", "energy_above_hull_meV_per_atom": 0, "magnetic_order": "none"}, "notes_on_the_results": {"notes": ["Aligned by the mean electrostatic potential, HSE06's valence-band top lies 0.29 eV below r²SCAN+rVV10's, and its conduction-band bottom 0.22 eV above r²SCAN+rVV10's, whose gap is 2.45 eV with the supercell's settings. Unless it is said below, a deep level stays put while those edges move, so its depth changes by that edge's shift.", "The level (+1/0) is shallow: no deeper state of its electron was found by a search that began in PBEsol, and a hydrogen-like model with a calculated band mass of 0.39 free-electron masses binds it by roughly 0.046 eV.", "At a charge of +1, it has 6 Se at 2.88 Å, where Ca had 6 Se at 2.95 Å.", "At a charge of −1 the extra electrons spread widely from each of the search's usual starting structures that settled in PBEsol, whose conduction band lies too low. So three distorted starting structures were relaxed again at a k-point where that band lies 0.27 eV higher. None gave a settled structure with those electrons localised in the gap. A DX centre isn't ruled out.", "With the Fermi level at the valence-band top, the formation energy is 3.94 eV at a charge of −1. By these runs that charge is never stable, and in a larger cell the defect may not keep it.", "With the Fermi level less than 2.50 eV above the valence-band top its energy is below zero, so it would form until it had pushed the Fermi level back.", "Only the nearest neighbours are listed, so longer bonds may be left out. HSE06 often makes so wide a gap too narrow, by a few tenths of an eV or, in the widest, by over 2 eV, so levels may lie further from one edge or both than is given, and one just inside the true gap may be missed. The edges' error also passes into the formation energies of charged states, and of those with a shallow or localised carrier."], "on_the_method": {"known_error": "Twenty donors' levels were 0.15 eV from measured ones on average, but the seven deeper than 0.1 eV were 0.4 off and the worst 1.4; formation energies were 0.5 eV off for Schottky and Frenkel pairs, nearly all in halides, and a like calculation of neutral oxygen vacancies was 0.8 eV off."}}, "run_times": {"this_property": ["Our DFT code, r²SCAN single point, 2 runs (2 atoms): 4 s (6×6×6 k-mesh) and 4 s (9×9×9 k-mesh) on 4 vCPUs (AMD EPYC).", "Our DFT code, r²SCAN single point with band energies, 2 runs (2 atoms, 6×6×6 k-mesh): 4 s (bands at 46 k-points) and 4 s (bands at 6 k-points) on 4 vCPUs (AMD EPYC).", "Our DFT code, HSE06 single point (2 atoms, 6×6×6 k-mesh): 4 s on 16 vCPUs (AMD EPYC).", "Our DFT code, r²SCAN single point with band energies (2 atoms, 7×7×7 k-mesh, bands at 4 k-points): 4 s on 4 vCPUs (AMD EPYC).", "Our DFT code, r²SCAN DFPT Γ-point phonons, permittivity and Born charges with their ground state (2 atoms, 6×6×6 k-mesh, further k-points of its own for the field's response): 11 s on 4 vCPUs (AMD EPYC).", "pydefect, finite-size charge corrections, 17 runs: 2 to 4 s each on 4 vCPUs, summing to 42 s.", "Its runs, timed or not, include those on the perfect crystal, and any on an element, but not those behind its hull of competing phases."]}}